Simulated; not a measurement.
{"formula": "Ti3TaS8", "space_group": "R-3m", "property": "optical response and colour of a metal", "method": {"name": "r²SCAN+rVV10", "program": "dft", "known_error": "In our tests on 21 metals, its reflectance near 633 nm missed the measured one by 4 percentage points in the median, but by 19 to 28 in copper, TiN and AuAl₂, and in an earlier test by 38 in VN."}, "notes": ["The spectrum is that of independent particles, without local fields or spin–orbit coupling. The free electrons' damping isn't calculated, but taken as 0.1 eV. The transitions between bands are smeared by 0.1 eV, and their lifetimes, which would smooth peaks and dips, are left out.", "A reflectance is a flat surface's at normal incidence, and the colour is that of its mirror reflection in daylight. They and ε are means over polarisations. The film is free-standing and has that mean ε, and the sunlight is AM1.5G. The sphere is far smaller than the wavelength, and a value for a range is a mean over photon energy. The dip is the lowest clear local minimum from 390 to 750 nm, and its place is only rough.", "Local fields would change ε most for light polarised perpendicular to its layers.", "The lowest plasmon is taken as the first energy at which ε₁ rises through zero with an ε₂ under 2, or under 5 if that zero is sharp. The strongest peak of energy loss can lie far higher."], "values": {"unscreened_plasma_energy_of_free_electrons_eV": 2.67, "least_unscreened_plasma_energy_over_polarisations_eV": 1.33, "polarisation_of_plasmon_and_onset": "across c", "lowest_plasmon_eV": 0.69, "interband_onset_eV": null, "width_of_clear_window_above_plasmon_eV": 0.0, "reflectance_percent": {"450 nm": 24, "550 nm": 43, "633 nm": 45, "650 nm": 44}, "permittivity_at_633_nm": {"ε1": 5.4, "ε2": 17}, "dip_in_reflectance": {"wavelength_nm": 410, "reflectance_percent": 19}, "interband_ε2": {"0.5 eV": 0.9, "0.75 eV": 2.7, "1 eV": 7.4, "1.25 eV": 7.0, "1.5 eV": 8.2, "2 eV": 16, "3 eV": 3.3, "5 eV": 8.7}, "colour_CIELAB": {"L*": 71, "a*": -3, "b*": 23, "C*": 24}, "sunlight_absorbed_by_an_opaque_piece_percent": 64, "daylight_through_a_10_nm_film_percent": 42, "width_of_hyperbolic_range_eV": 0.14, "absorption_of_a_small_sphere_in_water_um2_per_um3": {"400 to 700 nm": 18, "700 to 1350 nm": 4.1}, "mean_interband_ε2_from_800_to_2500_nm": 5.5}, "structure": {"cell": {"a": 6.799, "c": 17.841}, "sites": [["Ti", "9d", 0.5, 0, 0.5], ["Ta", "3b", 0, 0, 0.5], ["S", "6c", 0, 0, 0.2459], ["S", "18h", 0.1659, 0.8341, 0.0857]], "relaxed_in": "r²SCAN+rVV10", "starting_structure": "a guess, made by putting other elements into a known structure and scaling its cell"}, "ground_state": {"method": "r²SCAN+rVV10", "program": "dft", "energy_above_hull_meV_per_atom": 7, "magnetic_order": "none"}, "notes_on_the_results": {"notes": ["The free electrons' plasma energy is 2.67 eV (3.1 across c and 1.3 along c). The plasmon is given for light polarised across c, where the crystal conducts best. With the transitions between bands, the lowest plasmon lies at 0.69 eV, where that polarisation's ε₁ rises through zero and ε₂, with the free electrons' part, is 4.9. With such a loss a zero counts only if its width is under a fifth of its energy, and this one's width is 0.11 eV, which depends on the assumed damping. By axis, the lowest plasmons are: 0.69 eV across c and none under 8 eV (a zero at 0.44 eV is too damped) along c.", "Up to 8 eV, the mean ε₂ of the transitions between bands has local peaks of 17 at 2.0 eV and 11 at 4.7 eV. For light polarised across c, the ε₂ of the transitions between bands is already over 1 at 0.3 eV, the lowest energy that is looked at, so no onset is given. It is over 1 at the plasmon, so no clear window, in which it would stay under 1, opens there.", "At 633 nm, by axis, ε is 3.9 + 23i across c and 8.4 + 5.8i along c. Depending on the polarisation, it reflects 53% across c and 30% along c, a contrast of 24 points by the unrounded values.", "Between 0.5 and 5 eV, a small sphere of it in water absorbs with its most prominent peak at 2.53 eV, where its cross-section for each volume is 27 μm² per μm³ and ε is −0.52 + 6.1i for the polarisation that absorbs most. By 5 eV that cross-section has risen further, to 49. The sphere's plasmon needs ε₁ near −3.5 and a small ε₂.", "From 0.49 eV to 0.63 eV the crystal is hyperbolic: ε₁ is negative for one polarisation and positive for another, and in both larger in size than ε₂. The loss matters least at 0.53 eV, where ε is −17 + 7.5i across c and 2.8 + 1.2i along c. Its lower end is set by the positive ε₁, and just beyond it ε is 1.4 + 1.6i along c. Its upper end is set by the negative ε₁, and just beyond it ε is −4.3 + 4.9i across c.", "The remaining notes are on the crystal's structure and ground state.", "The crystal's relaxation began in space group C2/m with 12 atoms in the primitive cell, and ended within 0.03 Å of the higher symmetry of space group R-3m."]}, "run_times": {"this_property": ["r²SCAN+rVV10 single point with independent-particle optics (12 atoms, 280 k-points, 140-point k-mesh for the optics, 140 bands, k·p interpolation between the k-points): 41 s on 16 vCPUs (AMD EPYC)."]}}